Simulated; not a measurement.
{"formula": "C22H28MgN2O10", "space_group": "P-1", "property": "spin–orbit splittings at the band edges", "method": {"name": "r²SCAN with spin–orbit coupling", "program": "dft", "known_error": "In our tests on 11 semiconductors with no atom heavier than tellurium, r²SCAN's split-off energies were typically 5% under the measured ones (in Carrier and Wei, arXiv:cond-mat/0403409), while its gaps are usually too narrow, and its spin splittings have had only one test against measurement (Sakano et al., arXiv:1205.3005)."}, "notes": ["The bands, and so the gap, were made self-consistent with spin–orbit coupling, with no atom moved.", "The crystal has an inversion, which with time reversal keeps every level twofold, so no band's spins are split.", "Coordinates of k are in the reciprocal axes of the conventional cell.", "The remaining notes are on the crystal's structure and ground state.", "In a crystal of molecules, the gap in r²SCAN+rVV10 was typically 35 to 45% narrower than by G₀W₀ in our tests."], "structure": {"cell": {"a": 6.915, "b": 8.9, "c": 10.64, "alpha": 75.62, "beta": 73.63, "gamma": 69.21}, "sites": [["N", "2i", 0.1022, 0.2271, 0.9286], ["H", "2i", -0.021, 0.0788, 0.6165], ["H", "2i", 0.1305, 0.2611, 0.4309], ["H", "2i", 0.1237, 0.731, 0.6967], ["H", "2i", 0.1701, 0.7302, 0.2148], ["H", "2i", 0.1911, 0.9435, 0.7609], ["H", "2i", 0.198, 0.9834, 0.5388], ["H", "2i", 0.2774, 0.4898, 0.3852], ["H", "2i", 0.3352, 0.5841, 0.8673], ["H", "2i", 0.3676, 0.8963, 0.8421], ["H", "2i", 0.3413, 0.9549, 0.3171], ["H", "2i", 0.39, 0.2487, 0.5905], ["H", "2i", 0.4412, 0.3329, 0.0362], ["H", "2i", 0.4128, 0.6563, 0.5013], ["H", "2i", 0.485, 0.6749, 0.3253], ["Mg", "1a", 0, 0, 0], ["C", "2i", 0.0431, 0.361, 0.8362], ["C", "2i", 0.0615, 0.6299, 0.7137], ["C", "2i", 0.0812, 0.3651, 0.3557], ["C", "2i", 0.1057, 0.6299, 0.2354], ["C", "2i", 0.1271, 0.4936, 0.8107], ["C", "2i", 0.165, 0.4957, 0.3294], ["C", "2i", 0.2401, 0.2217, 0.9957], ["C", "2i", 0.2735, 0.4827, 0.8843], ["C", "2i", 0.2909, 0.0731, 0.1007], ["C", "2i", 0.3308, 0.3465, 0.9765], ["C", "2i", 0.4608, 0.7341, 0.4094], ["O", "2i", 0.1303, 0.0407, 0.6154], ["O", "2i", 0.2167, 0.9606, 0.1072], ["O", "2i", 0.226, 0.89, 0.8489], ["O", "2i", 0.2961, 0.8857, 0.4021], ["O", "2i", 0.4004, 0.0708, 0.1779]], "relaxed_in": "r²SCAN+rVV10", "starting_structure": "a measured one from the Crystallography Open Database"}, "values": {"r²SCAN_gap_without_the_coupling_eV": 2.91, "r²SCAN_gap_with_the_coupling_eV": 2.91, "valence_top_at": "near k = (0.02, 0.12, 0.5)", "conduction_bottom_at": "near k = (0.08, −0.33, 0)", "valence_spin_splitting_meV": 0, "valence_spin_splitting_coefficient_α_eV_Å": 0, "conduction_spin_splitting_meV": 0, "conduction_spin_splitting_coefficient_α_eV_Å": 0}, "ground_state": {"method": "r²SCAN+rVV10", "program": "dft", "energy_above_hull_meV_per_atom": 141, "magnetic_order": "none"}, "notes_on_the_results": {"notes": ["Without the coupling, neither edge is a threefold level that lies clear of the other bands, so no split-off energy is given.", "The remaining notes are on the crystal's structure and ground state.", "Its volume ends 7% smaller than in the measured structure from which it began. The calculation leaves out thermal and zero-point expansion."]}, "run_times": {"this_property": ["r²SCAN single point, 2 runs (63 atoms): 7 s (18 k-points) and 28 s (72 k-points) on 16 vCPUs (Intel Xeon).", "r²SCAN single point with band energies, 2 runs (63 atoms, 18 k-points): 31 s (bands at 91 k-points) and 38 s (bands at 95 k-points) on 16 vCPUs (Intel Xeon).", "r²SCAN+SOC single point with band energies (63 atoms, 18 k-points, with a search for the band edges over many further k-points): 51 s on 16 vCPUs (Intel Xeon).", "Together these used 41 vCPU-minutes."]}}